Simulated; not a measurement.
{"formula": "Sc6AuP2Se3", "space_group": "C2/m", "property": "Mössbauer parameters", "of": {"nucleus": "197Au"}, "method": {"name": "r²SCAN", "program": "dft", "known_error": "Those of linear gold(I) were 11 to 38% too small, and those of square-planar gold(III) up to 1.9 mm/s off, most of all where the measured one is near zero."}, "notes": ["Spin–orbit coupling is left out, which can move the gradients at and beside Au. In our tests it moved some heavy elements' by next to nothing, and Bi's in Bi₂Se₃ by over half.", "Where the asymmetry is near 1, the signs and Vzz's axis say little.", "The line was fitted to shifts from −1.47 to +2.45 mm/s, so one outside that range may be further off."], "values": {"sites": {"Au": {"isomer_shift_mm_per_s": null, "quadrupole_splitting_mm_per_s": 1.6, "Vzz_1e21_V_per_m2": 13.5, "asymmetry": 0.84, "Vzz_axis": "along b"}}}, "structure": {"cell": {"a": 16.786, "b": 3.795, "c": 7.787, "beta": 103.37}, "sites": [["Sc", "4i", 0.1689, 0, 0.1021], ["Sc", "4i", 0.1732, 0, 0.572], ["Sc", "4i", 0.4938, 0, 0.7445], ["Au", "2a", 0, 0, 0], ["P", "4i", 0.3326, 0, 0.6639], ["Se", "2c", 0, 0, 0.5], ["Se", "4i", 0.3339, 0, 0.1672]], "relaxed_in": "r²SCAN", "starting_structure": "a calculated one from the Alexandria database"}, "ground_state": {"method": "r²SCAN", "program": "dft", "energy_above_hull_meV_per_atom": 61, "magnetic_order": "none"}, "notes_on_the_results": {"notes": ["The parameters are for atoms at rest. Velocities are for the γ ray of 77.3 keV. The splitting has the sign of eQVzz, for the ground level's tabulated quadrupole moment Q of +547 mb (Stone, IAEA, INDC(NDS)-0833, 2021).", "At Au the isomer shift comes out as +8.62 mm/s.", "By Löwdin's projections in the DFT code, Au's d orbitals hold 9.58 electrons, and dxy + dx²−y² − (dxz + dyz)/2 − dz² is 0.00, with z along the axis of Vzz. These counts move charge from anions to cations, so they compare only between sites with like neighbours, and to about 0.03 electron. A positive imbalance makes Vzz more positive, but uneven p orbitals, which aren't counted, often outweigh it.", "The isomer shift is against a source in Pt, from the density at the nucleus by a straight line that is fitted to the measured shifts of 12 sites. It misses those by nearly a fifth of their range, so the shift isn't given as a value."]}, "run_times": {"this_property": ["r²SCAN single point with electric field gradients (12 atoms, 864 k-points): 2.0 min on 4 vCPUs (Intel Xeon).", "r²SCAN single point with electric field gradients on a coarser k-mesh as a check (12 atoms, 392 k-points): 43 s on 4 vCPUs (Intel Xeon).", "r²SCAN single point (12 atoms, 392 k-points): 24 s on 16 vCPUs (AMD EPYC).", "Together these used 17 vCPU-minutes."]}}